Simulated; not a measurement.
{"formula": "BaAg2GeTeS3", "space_group": "P1", "property": "refractive index and optical absorption", "method": {"name": "r²SCAN+rVV10 by independent particles, moved to HSE06's gap, without excitons, local fields, phonons or spin–orbit coupling", "program": "dft", "known_error": "In our tests on 54 crystals with direct gaps over 1.2 eV, it missed the refractive index measured below the gap by 3% on average, while Abbe numbers were about a quarter too high, and absorption near the edge was often only half the measured."}, "notes": ["If p, d or f levels of Te form a band edge, spin–orbit coupling mixes them, which can brighten a weak or forbidden transition, though not one that parity forbids, and can shrink the spread between polarisations.", "The onsets share the error of HSE06's gap. In our tests on 80 compounds of Cu or Ag, HSE06 missed the measured gap by 0.35 eV on average, and was usually too narrow.", "Coordinates of k are in the reciprocal axes of the conventional cell.", "The remaining notes are on the crystal's structure and ground state.", "r²SCAN+rVV10 puts Cu's and Ag's filled d levels too high, so such a compound's gap is typically 0.6 to 1.1 eV too narrow, and can close."], "caution": "Some of these results are doubtful; see the notes after them.", "values": {"refractive_index_at_long_wavelengths": 2.59, "electronic_permittivity": 6.69, "refractive_index_at_589_nm": 2.83, "refractive_index_at_589_nm_by_polarisation": {"at 30° from a": 2.66, "at 18° from b": 2.86, "at 50° from c": 2.96}, "birefringence_at_long_wavelengths": 0.194, "birefringence_at_589_nm": 0.307, "abbe_number": null, "onset_of_direct_absorption_at_1_per_μm_eV": 2.33, "onset_above_band_gap_eV": 1.03, "onset_of_direct_absorption_at_10_per_μm_eV": 2.95, "direct_absorption_at_589_nm_per_μm": 0.51, "efficiency_of_an_ideal_solar_cell_0.5_μm_thick_by_direct_absorption_percent": 13.2}, "structure": {"cell": {"a": 6.277, "b": 6.355, "c": 6.509, "alpha": 112.88, "beta": 114.03, "gamma": 98.78}, "sites": [["Ag", "1a", 0, 0, 0], ["Ag", "1a", 0.4074, 0.3532, 0.0298], ["Ba", "1a", 0.2233, 0.6607, 0.5462], ["Ge", "1a", 0.6632, 0.1142, 0.4728], ["Te", "1a", 0.0145, 0.497, 0.9019], ["S", "1a", 0.3162, 0.1445, 0.4726], ["S", "1a", 0.6607, 0.1095, 0.1278], ["S", "1a", 0.7252, 0.79, 0.5029]], "relaxed_in": "r²SCAN+rVV10", "starting_structure": "a calculated one from the Open Quantum Materials Database"}, "ground_state": {"method": "r²SCAN+rVV10", "program": "dft", "energy_above_hull_meV_per_atom": 50, "magnetic_order": "none"}, "notes_on_the_results": {"notes": ["Every transition is moved up by 0.58 eV, which makes the least direct gap 1.31 eV, as in HSE06. That is also its band gap.", "The transition across r²SCAN+rVV10's least direct gap, at the zone-boundary point k = (0.5, 0.5, −0.5), is weak: its Kane energy 2|p|²/m is 0.06 eV, as a mean over polarisations. The first transition at that point whose mean Kane energy is 1 eV or more lies 1.98 eV higher.", "Direct absorption that is under 1 per μm, but can still matter in a thick piece, begins at the least direct gap of 1.31 eV.", "Some polarisation reaches 1 per μm at 2.14 eV, and at 2.70 eV all of them do, a spread of 0.55 eV. The first polarisation lies at 35° from c and the last at 21° from a, 81° apart.", "Up to 8 eV, the mean ε₂, smoothed, has peaks of 8.0 at 4.7 eV and 8.6 at 6.1 eV.", "Light of 589 nm lies above the direct gap, so the index there is the real part of a complex one, which we haven't tested and which can change fast with the wavelength. The mean index rises by 0.2385 from 656 to 486 nm, for an Abbe number of 7.7, which doesn't count, since the crystal absorbs at or near those wavelengths.", "Sunlight (AM1.5G) offers 35.7 mA/cm² above the band gap of 1.31 eV, of which a film 500 nm thick on a mirror, with no reflection at its front, absorbs 14.6. With only the radiative loss of a perfect absorber with that gap, a film's efficiency would be 13.2%."]}, "run_times": {"this_property": ["HSE06 single point with band energies (8 atoms, 80 k-points, bands at 2 k-points): 46 s on 16 vCPUs (AMD EPYC).", "r²SCAN+rVV10 single point with independent-particle optics, 2 runs (8 atoms, 180 k-points): 26 s (1 k-point for the optics, 18 empty bands) and 2.5 min (43 empty bands) on 16 vCPUs (AMD EPYC).", "Together these used 59 vCPU-minutes."]}}